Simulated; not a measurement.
{"formula": "Rb2CuAsO4", "space_group": "P2_1/m", "property": "effective masses", "method": {"name": "r²SCAN without spin–orbit coupling or phonons, as the bare bands' conductivity masses, averaged over each edge's carriers at 300 K", "program": "The DFT code and BoltzTraP2 26.3.1", "known_error": "In our tests against HSE06 with spin–orbit coupling, r²SCAN's mean masses were 8% off for the electrons of 12 semiconductors and 13% off for the holes of nine, which were mostly too light."}, "notes": ["A carrier's mass is the harmonic mean over directions.", "The distance to the next band is the least at one k-point, among the states within 0.1 eV of the edge.", "Values are capped at 50 mₑ. A heavier mass is only rough, and the interpolation's noise can make it far too light.", "The remaining notes are on the crystal's structure and ground state.", "r²SCAN binds monovalent Cu in oxides too weakly against divalent Cu and the metal, by about 0.1 eV for each Cu atom in our test against measurement. So it makes Cu₂O unstable against CuO and Cu, though the real one is stable.", "r²SCAN puts Cu's and Ag's filled d levels too high, so such a compound's gap is typically 0.8 to 1.5 eV too narrow, and can close."], "values": {"electron_mass_mₑ": 0.65, "electron_masses_by_direction_mₑ": {"at 15° from the normal to the ab plane": 0.53, "along b": 0.69, "at 15° from a": 0.82}, "electron_density_of_states_mass_mₑ": 0.66, "effective_density_of_conduction_states_at_300_K_per_cm3": 1.3e+19, "conduction_bottom_at": "Γ", "distance_to_the_next_conduction_band_eV": 1.14, "hole_mass_mₑ": 1.8, "hole_masses_by_direction_mₑ": {"along b": 0.59, "at 11° from [101]": "over 50", "at 3° from [10−1]": "over 50"}, "hole_density_of_states_mass_mₑ": 7.0, "effective_density_of_valence_states_at_300_K_per_cm3": 4.7e+20, "valence_top_at": "Γ", "distance_to_the_next_valence_band_eV": 0.42}, "structure": {"cell": {"a": 6.267, "b": 6.025, "c": 8.076, "beta": 98.37}, "sites": [["Rb", "2e", 0.191, 0.25, 0.526], ["Rb", "2e", 0.5392, 0.25, 0.1687], ["Cu", "2a", 0, 0, 0], ["As", "2e", 0.7365, 0.25, 0.7209], ["O", "2e", 0.5142, 0.25, 0.8137], ["O", "2e", 0.6897, 0.25, 0.5116], ["O", "4f", 0.1097, 0.5172, 0.221]], "relaxed_in": "r²SCAN", "starting_structure": "a guess, made by putting other elements into another crystal's structure, and relaxing or resizing it with learned potentials"}, "ground_state": {"method": "r²SCAN", "program": "dft", "energy_above_hull_meV_per_atom": 1, "magnetic_order": "none"}, "notes_on_the_results": {"notes": ["Holes, whose edge lies at Γ: 0.59 mₑ along b, 210 at 11° from [101] and 480 at 3° from [10−1], with a harmonic mean of 1.77. Their density-of-states mass, with all bands and valleys, is 7.03 mₑ. At the edge's own wavevector, the next band lies 0.53 eV lower. Among the states within 0.1 eV of the edge, that vertical distance falls to about 0.42 eV."]}, "run_times": {"this_property": ["r²SCAN single point with band energies, 5 runs (16 atoms, 36 k-points): from 17 s (bands at 55 k-points) to 35 s (bands at 320 k-points) on 16 vCPUs (Intel Xeon), summing to 1.9 min.", "BoltzTraP2, band interpolation and Boltzmann transport (16 atoms, 2 bands, 483 irreducible k-points): 4 s on 4 vCPUs (Intel Xeon).", "Together these used 30 vCPU-minutes."]}}